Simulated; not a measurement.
{"material": "amorphous Ge₃₆Se₃₆Te₂₈", "nominal_atomic_percent": {"Ge": 36.0, "Se": 36.0, "Te": 28.0}, "how_its_cells_were_made": "A learned potential (a NEP) cooled 6 melts of about 100 atoms (starting temperature 1200 K) at 0.7 K/ps, under 0.3 GPa, and another, PET-MAD, annealed them. VASP, in r²SCAN+rVV10 without spin, then relaxed each glass's atoms and volume at 0 K. The melts were cooled under a load, which was chosen to bring six trial glasses near their measured densities. So fast a quench leaves more disorder than a real glass has, and the composition may really crystallise or unmix.", "cell": "Number 3 of 6. One cell's values scatter about the glass's.", "atoms_in_the_cell": {"Ge": 36, "Se": 36, "Te": 28}, "structure": {"method": "A learned potential's quench, last relaxed in r²SCAN+rVV10 by our DFT code.", "cubic_cell_side_angstrom": 14.561, "positions_angstrom": {"Ge": [[5.51, 7.1, 4.73], [9.2, 6.25, 12.82], [9.95, 14.26, 1.1], [8.31, 4.34, 6.3], [3.04, 0.26, 2.93], [13.96, 11.7, 5.34], [2.59, 6.26, 3.1], [5.29, 1.59, 4.62], [3.53, 3.06, 8.03], [0.99, 0.73, 11.88], [11.33, 5.56, 3.85], [9.42, 3.05, 0.47], [6.24, 9.22, 9.35], [0.3, 2.1, 9.04], [9.7, 10.45, 0.83], [5.7, 10.11, 0.84], [4.22, 14.09, 14.14], [6.56, 13.5, 1.94], [10.94, 8.06, 10.33], [14.23, 13.56, 2.71], [9.41, 1.91, 4.34], [0.95, 5.91, 1.27], [2.77, 5.56, 7.45], [9.95, 11.11, 8.91], [5.19, 6.89, 9.94], [7.29, 3.33, 11.3], [0.75, 6.99, 13.11], [11.93, 3.47, 6.77], [3.61, 7.63, 6.2], [3.74, 8.92, 12.48], [12.56, 4.76, 13.92], [0.07, 5.19, 5.22], [13.4, 9.95, 8.41], [5.25, 1.25, 9.28], [13.95, 13.66, 0.21], [7.51, 13.41, 8.86]], "Se": [[12.18, 11.7, 9.45], [1.46, 8.75, 11.71], [4.75, 10.43, 10.99], [0.66, 11.48, 3.29], [1.58, 1.76, 7.09], [9.63, 8.8, 8.49], [2.99, 12.97, 1.42], [12.83, 3.41, 8.96], [13.18, 7.89, 9.57], [7.67, 4.46, 13.39], [2.37, 5.49, 13.95], [4.96, 6.11, 2.61], [10.78, 5.53, 6.47], [10.4, 1.66, 6.51], [2.18, 4.37, 4.47], [5.15, 13.38, 8.8], [13.65, 5.69, 12.02], [12.83, 9.75, 6.1], [4.53, 2.03, 2.37], [2.88, 6.37, 9.74], [13.87, 4.12, 1.27], [13.5, 6.83, 3.97], [0.4, 6.03, 7.38], [0.85, 1.03, 3.2], [5.22, 3.35, 6.12], [7.52, 6.68, 5.94], [14.43, 7.89, 0.55], [14.03, 0.12, 10.17], [0.27, 1.2, 14.09], [10.32, 5.78, 10.77], [3.87, 14.29, 5.11], [13.41, 3.14, 5.01], [8.34, 3.91, 3.82], [7.72, 1.28, 8.63], [3.44, 9.56, 0.18], [8.19, 0.83, 0.0]], "Te": [[7.49, 0.18, 4.75], [1.96, 2.94, 10.91], [4.72, 9.86, 7.04], [10.73, 6.34, 0.36], [8.82, 12.27, 6.88], [11.32, 2.57, 13.09], [11.76, 9.71, 2.4], [7.9, 8.5, 12.53], [10.57, 9.59, 12.4], [5.51, 1.61, 11.97], [6.29, 12.28, 13.95], [8.95, 12.37, 2.63], [1.36, 10.44, 8.6], [11.53, 13.06, 13.95], [9.49, 2.08, 10.61], [12.36, 13.58, 4.5], [11.25, 1.55, 2.44], [8.63, 12.18, 10.88], [0.98, 12.72, 7.14], [2.51, 13.07, 12.14], [6.73, 4.86, 9.25], [6.66, 9.58, 4.59], [5.22, 6.77, 12.56], [7.89, 8.6, 1.98], [0.4, 11.74, 13.3], [4.96, 11.34, 3.12], [2.14, 8.52, 4.24], [10.12, 8.13, 3.99]]}}, "density": {"method": "The volume that VASP's r²SCAN+rVV10 gave after the learned potential's quench.", "known_error": "It was about 4% under the measured density in 32 chalcogenide glasses and films.", "g_per_cm3": 4.86}, "thermal_conductivity": {"method": "Calculated by the harmonic theory of Allen and Feldman, in r²SCAN+rVV10 without spin, by our plane-wave PAW DFT code. That relaxed the cell's atoms again at its volume, to 0.003 eV/Å, and found its force constants by perturbation theory, at 300 eV and Γ. They were interpolated to 4×4×4 wavevectors. The long-ranged forces of the Born charges are left out in this cell, where the filled and empty levels at that k-point, which may be a defect's, lie within 0.5 eV, and the levels there are smeared by 0.05 eV. A mode's diffusivity sums its couplings to the others by the heat flux, and we gave that sum's delta function a Gaussian's standard deviation of 0.36 meV, which is four spacings of the lower half of the modes. The modes have Bose–Einstein statistics, and the structure is frozen at every temperature. Anharmonicity, the long free paths of sound waves, any electrons' heat and a film's interfaces are left out.", "known_error": "It usually reads low, and it failed its check on changes. For about 35 chalcogenide glasses and films at room temperature, it gave a median of about 0.75 of the measured value, and 0.6 to 1.15 for eight in ten. Most bulk selenides read about 0.7, as did Ge₂Sb₂Te₅, the best-measured film, while one laboratory's films and two Te-rich glasses mostly read high. It followed the changes among bulk Ge–Ga–Se glasses, but among like tellurides it did worse than assuming none. Other temperatures are unchecked, and many such glasses soften or crystallise below 600 K.", "at_300_k_w_per_m_k": 0.145, "along_x_y_and_z_at_300_k_w_per_m_k": [0.164, 0.131, 0.139], "by_temperature_w_per_m_k": {"100 K": 0.134, "150 K": 0.14, "200 K": 0.143, "250 K": 0.144, "300 K": 0.145, "400 K": 0.146, "500 K": 0.146, "600 K": 0.146}}, "run_times": ["r²SCAN+rVV10 relaxation, perturbation theory and Allen–Feldman sums in our DFT code (100 atoms): 1,019 s on 16 vCPUs (AMD EPYC)."]}